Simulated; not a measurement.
{"formula": "LaYNiIr", "space_group": "Amm2", "property": "Bader charges", "method": {"name": "r²SCAN, with Bader's analysis of the density", "program": "our DFT code", "known_error": "In our tests on over 100 crystals, our DFT code's and VASP's mean charges of an element differed by 0.01 e in the median, and by about 0.3 e at most, in perchlorates, where our DFT code's match a calculation with all the electrons."}, "notes": ["A Bader charge is not an oxidation state: in a salt it's usually smaller, and in an alloy it also counts how the atoms share the space.", "Our own script averages the atoms' charges, and gives any maximum of the density on a bond between two like atoms of a non-metal or metalloid to those atoms.", "Electrons between the atoms, as in an electride, count as an atom's unless the density has a maximum there.", "The values leave out spin–orbit coupling."], "structure": {"cell": {"a": 4.137, "b": 3.933, "c": 10.845}, "sites": [["La", "2a", 0, 0, 0], ["Y", "2b", 0.5, 0, 0.2813], ["Ni", "2b", 0.5, 0, 0.5725], ["Ir", "2a", 0, 0, 0.7234]], "relaxed_in": "r²SCAN", "starting_structure": "a calculated one from the Alexandria database"}, "values": {"mean_charges_e": {"La": 1.27, "Y": 1.61, "Ni": -1.02, "Ir": -1.86}, "mean_basin_volumes_Å3": {"La": 22.6, "Y": 16.1, "Ni": 20.8, "Ir": 28.8}}, "ground_state": {"method": "r²SCAN", "program": "our DFT code", "energy_above_hull_meV_per_atom": 52, "magnetic_order": "none"}, "run_times": {"this_property": ["Our DFT code, r²SCAN single point with Bader charges (4 atoms, 2,352 k-points): 37 s on 4 vCPUs (AMD EPYC)."]}}